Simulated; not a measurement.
{"material": "amorphous As₄₈Ga₁₇Se₃₅", "nominal_atomic_percent": {"As": 48.0, "Ga": 17.0, "Se": 35.0}, "how_its_cells_were_made": "A learned potential (a NEP) cooled 6 melts of about 100 atoms (starting temperature 1200 K) at 0.7 K/ps, under 0.3 GPa, and another, PET-MAD, annealed them. VASP, in r²SCAN+rVV10 without spin, then relaxed each glass's atoms and volume at 0 K. The melts were cooled under a load, which was chosen to bring six trial glasses near their measured densities. So fast a quench leaves more disorder than a real glass has, and the composition may really crystallise or unmix.", "caution": "Some of these results are doubtful; see the notes after them.", "cell": "Number 6 of 6. One cell's values scatter about the glass's.", "atoms_in_the_cell": {"As": 49, "Ga": 17, "Se": 36}, "structure": {"method": "A learned potential's quench, last relaxed in r²SCAN+rVV10 by our DFT code.", "cubic_cell_side_angstrom": 14.078, "positions_angstrom": {"As": [[5.38, 2.9, 9.94], [7.48, 1.69, 10.32], [3.68, 3.47, 13.41], [7.87, 10.11, 3.04], [11.9, 0.73, 4.0], [7.05, 12.44, 3.6], [1.09, 11.57, 10.51], [11.77, 13.32, 6.19], [8.07, 5.36, 10.35], [10.8, 1.44, 11.07], [8.28, 3.47, 8.68], [5.35, 8.14, 10.55], [8.44, 8.76, 8.71], [9.76, 13.27, 11.27], [11.65, 4.49, 11.6], [4.48, 13.81, 9.63], [11.76, 8.11, 10.39], [8.59, 13.33, 1.86], [11.34, 1.35, 13.51], [4.56, 11.37, 10.07], [0.38, 9.57, 11.87], [8.69, 0.88, 5.86], [10.37, 7.16, 8.52], [2.83, 9.22, 12.26], [6.78, 14.01, 8.71], [2.24, 10.8, 3.33], [6.79, 6.93, 8.93], [9.93, 7.92, 12.0], [12.24, 3.64, 13.85], [8.27, 12.53, 5.72], [6.34, 1.21, 6.68], [4.21, 6.08, 11.3], [13.55, 0.35, 13.08], [11.33, 10.95, 9.12], [10.34, 0.53, 7.75], [12.37, 12.22, 13.49], [3.09, 11.68, 12.07], [6.1, 4.55, 11.57], [10.41, 11.74, 4.89], [9.39, 12.58, 8.86], [8.61, 9.73, 11.01], [13.17, 0.74, 10.58], [3.74, 5.98, 13.78], [13.17, 3.16, 10.17], [3.77, 1.56, 11.48], [6.12, 3.56, 7.56], [10.84, 12.92, 2.73], [12.01, 12.36, 11.05], [6.84, 8.76, 12.46]], "Ga": [[1.12, 5.38, 8.67], [3.1, 12.3, 6.88], [8.25, 1.67, 1.93], [4.62, 10.4, 1.05], [0.41, 3.57, 6.06], [11.36, 7.86, 1.28], [13.66, 7.27, 6.87], [4.14, 9.82, 4.69], [10.06, 4.17, 0.67], [10.51, 8.3, 4.75], [1.19, 0.5, 4.73], [13.22, 6.04, 3.39], [5.86, 2.65, 0.05], [2.73, 6.35, 5.26], [9.14, 5.25, 3.41], [2.22, 3.26, 2.9], [5.73, 4.82, 2.71]], "Se": [[10.7, 9.41, 13.68], [9.26, 6.4, 1.26], [8.24, 8.98, 5.14], [13.04, 11.97, 7.78], [11.62, 8.64, 6.95], [3.64, 12.33, 2.1], [11.05, 5.9, 4.71], [3.19, 1.63, 4.33], [10.01, 3.0, 2.91], [2.65, 10.65, 8.77], [5.98, 10.92, 13.19], [1.36, 12.1, 5.23], [5.15, 11.43, 6.21], [13.04, 4.97, 7.44], [5.69, 9.05, 2.81], [2.9, 0.32, 8.0], [5.93, 2.32, 2.47], [6.0, 5.97, 0.55], [13.82, 0.15, 2.81], [1.02, 7.75, 8.69], [1.32, 3.94, 10.56], [5.55, 0.61, 12.7], [1.92, 2.58, 0.61], [2.56, 4.48, 6.81], [13.29, 6.5, 1.09], [0.34, 10.99, 13.8], [0.09, 1.32, 6.7], [13.98, 3.74, 3.7], [4.16, 7.94, 6.16], [13.05, 6.44, 11.54], [3.35, 5.42, 3.04], [8.32, 2.72, 13.71], [11.73, 9.38, 3.08], [2.86, 8.83, 0.55], [7.1, 5.4, 4.56], [0.6, 7.54, 4.69]]}}, "density": {"method": "The volume that VASP's r²SCAN+rVV10 gave after the learned potential's quench.", "known_error": "It was about 4% under the measured density in 32 chalcogenide glasses and films.", "g_per_cm3": 4.58}, "thermal_conductivity": {"method": "Calculated by the harmonic theory of Allen and Feldman, in r²SCAN+rVV10 without spin, by our plane-wave PAW DFT code. That relaxed the cell's atoms again at its volume, to 0.003 eV/Å, and found its force constants by perturbation theory, at 420 eV and Γ. They were interpolated to 4×4×4 wavevectors, with the long-ranged forces of the Born charges. A mode's diffusivity sums its couplings to the others by the heat flux, and we gave that sum's delta function a Gaussian's standard deviation of 0.47 meV, which is four spacings of the lower half of the modes. The modes have Bose–Einstein statistics, and the structure is frozen at every temperature. Anharmonicity, the long free paths of sound waves, any electrons' heat and a film's interfaces are left out.", "known_error": "It usually reads low, and it failed its check on changes. For about 35 chalcogenide glasses and films at room temperature, it gave a median of about 0.75 of the measured value, and 0.6 to 1.15 for eight in ten. Most bulk selenides read about 0.7, as did Ge₂Sb₂Te₅, the best-measured film, while one laboratory's films and two Te-rich glasses mostly read high. It followed the changes among bulk Ge–Ga–Se glasses, but among like tellurides it did worse than assuming none. Other temperatures are unchecked, and many such glasses soften or crystallise below 600 K.", "at_300_k_w_per_m_k": 0.169, "along_x_y_and_z_at_300_k_w_per_m_k": [0.159, 0.173, 0.174], "by_temperature_w_per_m_k": {"100 K": 0.147, "150 K": 0.159, "200 K": 0.164, "250 K": 0.167, "300 K": 0.169, "400 K": 0.17, "500 K": 0.171, "600 K": 0.172}}, "dielectric_response": {"method": "Perturbation theory in r²SCAN+rVV10 by our DFT code, on one shifted k-point, with the ions' part from the harmonic modes at Γ. One soft mode can dominate that part in a cell.", "known_error": "These weren't checked against measurements, and defect levels in a quenched cell's gap can inflate them. In 99 chalcogenide cells the electronic constant was a median 6% above that of a method in VASP, and the static one 9%. In this cell, the program warned that the k-points may be too few for this response.", "electronic_dielectric_constant": 9.23, "static_dielectric_constant": 14.7, "mean_born_charges_e": {"As": 0.38, "Ga": 2.5, "Se": -1.7}}, "notes_on_the_results": {"caution": ["Some or all of this glass's cells have partly unmixed, into domains about as wide as a cell. So the values can depend on the cell's size, and needn't be a uniform glass's."]}, "run_times": ["r²SCAN+rVV10 relaxation, perturbation theory with a field and Allen–Feldman sums in our DFT code (102 atoms): 4,081 s on 16 vCPUs (AMD EPYC)."]}